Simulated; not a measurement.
{"formula": "Ti3VSb2(PO4)6", "space_group": "R3", "property": "orbital make-up of the electronic states", "method": {"name": "r²SCAN+U (U = 1.4 eV on Ti and 1 eV on V), with Löwdin's projections of the states", "program": "our DFT code", "known_error": "In our tests on eleven compounds of Cr to Ni, VASP's U, which acts on other orbitals than our DFT code's, gave the d states 1 to 9 points more of the valence edge, in one made the lowest empty state another band's, and moved the d states' centre up by up to 0.4 eV and the anion's p down by up to 0.6 in the five where those were compared, while another choice of orbitals often changes a share by 10 to 60% of itself."}, "notes": ["Our DFT code projects the states on free atoms' orbitals, made orthogonal by Löwdin's method, and our own script averages over energy, so counts and shares are approximate.", "A shell's centre is the mean energy of the middle 80% of its filled states, over all its element's atoms, and its marks are the means around their 10% and 90% points. Its count includes its share of the bonds, so a formally empty shell has one too.", "Energies are from the valence-band top, and states are counted down to −12 eV, or −17 for Sb 5s. A shell may have gaps between its marks, so its centre is a mean and needn't be a level. Weight in a distant band can pull a mark far out, and the centre too.", "The U lowers the filled states of the shell that it acts on and raises the empty ones, so these figures depend on its size.", "The shares of the highest filled and the lowest empty state are means over any states that are degenerate with them. Those within 0.3 eV can differ, since a flatter band nearby can outweigh that state.", "The rest of the states lies in shells that aren't named, such as most elements' outer s, or in no orbital, as between the atoms. Most metals' empty p shells aren't projected on, so their neighbours' counts and shares take in part of that weight.", "These states are calculated without spin–orbit coupling, which would split Sb 5p.", "The remaining notes are on the crystal's structure and ground state.", "In our tests on oxides, the gap in r²SCAN with a U missed measured ones by 0.5 eV on average, and was about as often too wide as too narrow.", "r²SCAN+U can choose the wrong magnetic order, or give one to a crystal that really has none."], "caution": "Some of these results are doubtful; see the notes after them.", "values": {"filled_shells": {"Ti 3d": {"electrons_per_atom": 2.0, "centre_eV": -5.11, "lower_mark_eV": -9.6, "upper_mark_eV": -0.8}, "V 3d": {"electrons_per_atom": 3.4, "centre_eV": -0.78, "lower_mark_eV": -6.1, "upper_mark_eV": 0.0}, "Sb 5s": {"electrons_per_atom": 1.8, "centre_eV": -9.22, "lower_mark_eV": -13.5, "upper_mark_eV": -3.6}, "Sb 5p": {"electrons_per_atom": 1.3, "centre_eV": -7.23, "lower_mark_eV": -10.2, "upper_mark_eV": -4.1}, "P 3p": {"electrons_per_atom": 1.0, "centre_eV": -8.15, "lower_mark_eV": -9.4, "upper_mark_eV": -5.4}, "O 2p": {"electrons_per_atom": 4.9, "centre_eV": -6.03, "lower_mark_eV": -9.4, "upper_mark_eV": -3.7}}, "shares_within_0.3_eV_of_the_valence_band_top_percent": {"V 3d": 87, "O 2p": 7, "Sb 5p": 2, "Ti 3d": 2, "P 3p": 1, "the rest": 2}, "shares_within_0.3_eV_of_the_conduction_band_bottom_percent": {"Ti 3d": 77, "O 2p": 13, "Sb 5p": 4, "P 3p": 2, "V 3d": 1, "the rest": 3}, "shares_of_the_highest_filled_state_percent": {"V 3d": 88, "O 2p": 8, "Sb 5p": 1, "P 3p": 1, "Ti 3d": 1, "the rest": 1}, "shares_of_the_lowest_empty_state_percent": {"Ti 3d": 73, "O 2p": 12, "Sb 5p": 8, "P 3p": 2, "the rest": 4}, "other_spins_edge_below_the_valence_band_top_eV": 0.74, "other_spins_edge_above_the_conduction_band_bottom_eV": 0.08, "top_and_bottom_have_opposite_spins": false}, "structure": {"cell": {"a": 8.669, "c": 22.238}, "sites": [["Ti", "3a", 0, 0, 0], ["Ti", "3a", 0, 0, 0.2015], ["Ti", "3a", 0, 0, 0.5045], ["V", "3a", 0, 0, 0.7039], ["Sb", "3a", 0, 0, 0.3686], ["Sb", "3a", 0, 0, 0.8612], ["P", "9b", 0.0015, 0.7122, 0.0976], ["P", "9b", 0.0373, 0.3683, 0.2639], ["O", "9b", 0.019, 0.2097, 0.5404], ["O", "9b", 0.0208, 0.8088, 0.0387], ["O", "9b", 0.019, 0.8241, 0.1526], ["O", "9b", 0.0305, 0.8321, 0.7684], ["O", "9b", 0.1366, 0.442, 0.3215], ["O", "9b", 0.1589, 0.4864, 0.9219], ["O", "9b", 0.1703, 0.6839, 0.0987], ["O", "9b", 0.1756, 0.4837, 0.5983]], "relaxed_in": "r²SCAN+U (U = 1.4 eV on Ti and 1 eV on V)", "starting_structure": "a calculated one from the Alexandria database"}, "ground_state": {"method": "r²SCAN+U", "program": "our DFT code", "energy_above_hull_meV_per_atom": 83, "magnetic_order": "ferrimagnetic", "kind_of_order_is_decided_in_this_method": false}, "notes_on_the_results": {"notes": ["What a shell has below the lowest energy that is counted, as in the 2s bands of N, O and F, is left out, so its count can be short. That limit may run through a band here, so the marks and centres of Sb 5p may depend on it.", "The remaining notes are on the crystal's structure and ground state.", "The magnetic order is undecided, since the lowest states are too close to rank with confidence.", "The electrons with a U may settle in several states, and this is the lowest that a search found in this cell."]}, "run_times": {"this_property": ["Our DFT code, r²SCAN+U single point with density of states (36 atoms, 80 k-points, 576-point k-mesh for the density of states, spin-polarised): 24 min on 16 vCPUs (Intel Xeon)."]}}